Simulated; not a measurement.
{"formula": "Nb4CoSi", "space_group": "P4/mcc", "property": "surface energy and work function", "of": {"face": "(0 0 1)", "terminations": ["CoSi, with 4 Nb at 1.25 Å beneath it as cut", "4 Nb, with CoSi at 1.25 Å beneath it as cut"]}, "method": {"name": "r²SCAN on a slab", "program": "dft", "known_error": "In our r²SCAN tests, work functions were 0.2 eV too low on average and up to 0.7 (37 faces of 16 crystals), and five elements' mean surface energies within 21% of measurement; compounds' are untested."}, "notes": ["The slab has no spin, so any moment that Co would take up at the face is left out.", "The surface stress is rough: in our test on one face of a metal, it went from 0.8 to 1.9 N/m with the mesh and the thickness.", "The slab's two sides differ, so its energy and stress are their means, and any pair of numbers is in the order of the terminations.", "The slab is bare and stoichiometric. A learned potential (PET-OMat) chose its cut and starting positions, from which r²SCAN relaxed it, with its middle held. A reconstruction may have been missed, and no other thickness was tried.", "The remaining notes are on the crystal's structure and ground state.", "r²SCAN puts the magnetic metals Cr, Fe and Co too low in energy beside many of their compounds, so one that has been made can seem unstable, most of all where that element is among its competing phases."], "structure": {"cell": {"a": 6.184, "c": 4.999}, "sites": [["Nb", "8m", 0.1519, 0.3324, 0], ["Co", "2a", 0, 0, 0.25], ["Si", "2c", 0.5, 0.5, 0.25]], "relaxed_in": "r²SCAN", "starting_structure": "a calculated one from the Materials Project", "slab": {"atoms": 36, "thickness_A": 15.0, "surface_cell": {"a": 6.18, "b": 6.18, "gamma": 90.0}}}, "values": {"mean_surface_energy_J_per_m2": 2.68, "work_function_eV": [4.32, 4.14], "mean_tensile_surface_stress_averaged_over_directions_N_per_m": 2.2, "outer_atoms_move_out_from_slab_middle_A": [{"Co": -0.1, "Si": -0.11}, {"Nb": -0.17}]}, "ground_state": {"method": "r²SCAN", "program": "dft", "energy_above_hull_meV_per_atom": 25, "magnetic_order": "none"}, "notes_on_the_results": {"notes": ["The cut breaks 31.4 Nb–Nb (2.96 to 3.25 Å), 10.5 Nb–Co (2.58 Å), 10.5 Nb–Si (2.70 Å), 2.6 Co–Co (2.50 Å) and 2.6 Si–Si (2.50 Å) bonds per nm², for the two new faces together.", "Another cut of this face gives 2.66 J/m²."]}, "run_times": {"this_property": ["The learned potential PET-OMat, first guess at the structure, which DFT may not use (12 atoms): 10 s on 4 vCPUs (AMD EPYC).", "The learned potential PET-OMat, screening and relaxations of candidate slabs, 4 runs (at most 112 atoms): from 32 s (1 face) to 2.3 min (13 faces) on 16 vCPUs, summing to 5.2 min.", "r²SCAN relaxation in a fixed cell, 5 runs (cell with vacuum): from 41 s (24 atoms, 48 k-points, 6 steps) to 2.7 min (72 atoms, 18 k-points, 6 steps) on 16 vCPUs (AMD EPYC), summing to 6.2 min.", "r²SCAN single point, 10 runs: from 12 s (12 atoms, 1,053 k-points) to 2.8 min (72 atoms, 45 k-points, cell with vacuum) on 16 vCPUs (AMD EPYC), summing to 8.4 min.", "Together these used 5.3 vCPU-hours.", "These runs were for 5 cuts of its faces together."]}}